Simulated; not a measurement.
{"series": "Permittivity and gap: anatase TiO₂ with n times 1 Y for Ti and 1 Sb for Ti, in the lowest arrangement found, stress-free", "what_changes": "the share", "about": "These values are gathered from the members' own records, and the series may have further members that aren't given here. A pair of members is compared in the methods that have both. The methods disagree on it if two put it in opposite orders, each by more than any stated margin, and it's otherwise too close to tell if one is within that margin. Signs are counted likewise. A percentage is null where the mean size is within the margin. Agreement between methods doesn't show that they're right.", "quantities": [{"quantity": "1000 over the mean static permittivity", "methods_and_checks": [{"for": ["n = 0"], "about": "DFT in VASP at 0 K, in small ordered cells, from structures that the learned potential PET-MAD proposed. Each functional has its own relaxations. A ferroelectric cell's permittivity is that of one frozen domain. So a dopant or strain that makes it more polar can lower it here, and yet raise it at room temperature, by bringing the Curie point nearer. No such permittivity has a check against measurements. Of the checks against measurements that bear on such cells, r²SCAN+rVV10 passed 1 and missed 2, as the members' records say."}, {"for": ["n = 1 in 16 formula units, Ti₁₄YSbO₃₂", "n = 1 in 8 formula units, Ti₆YSbO₁₆"], "about": "DFT in VASP at 0 K, in small ordered cells, from structures that the learned potential PET-MAD proposed. Each functional has its own relaxations. A ferroelectric cell's permittivity is that of one frozen domain. So a dopant or strain that makes it more polar can lower it here, and yet raise it at room temperature, by bringing the Curie point nearer. No such permittivity has a check against measurements. Of the checks against measurements that bear on such cells, r²SCAN+rVV10 passed 1 and missed 3, as the members' records say. It missed the check of changes with doping and alloying. A doped cell is one arrangement in one shape of cell, either of which can decide the sign of a change."}], "members": [{"member": "n = 0", "r²SCAN+rVV10": 21.0, "PBEsol": 19.3, "LDA": 22.4}, {"member": "n = 1 in 16 formula units, Ti₁₄YSbO₃₂", "note": "By formal charges, its ions' shifts give a polarisation in µC/cm² of 1.8 in r²SCAN+rVV10, 1.9 in PBEsol and 1.3 in the LDA. Its own record lists a doubt.", "r²SCAN+rVV10": 22.4, "PBEsol": 20.9, "LDA": 17.9}, {"member": "n = 1 in 8 formula units, Ti₆YSbO₁₆", "note": "By formal charges, its ions' shifts give a polarisation in µC/cm² of 6.6 in r²SCAN+rVV10, 6.5 in PBEsol and 6.6 in the LDA. Its own record lists a doubt.", "r²SCAN+rVV10": 24.9, "PBEsol": 25.6, "LDA": 20.8}], "agreement": {"margin": 0.4, "all methods": {"on_each_member's_sign": {"agree": 3, "disagree": 0}, "on_each_pair's_order": {"agree": 1, "disagree": 2}}, "PBEsol against r²SCAN+rVV10": {"on_each_member's_sign": {"agree": 3, "disagree": 0}, "on_each_pair's_order": {"agree": 3, "disagree": 0}, "mean_difference": -0.833, "mean_absolute_difference_as_percent_of_the_mean_size": 5.7, "mean_absolute_difference_in_changes_between_members_as_percent_of_their_mean_size": 61.5}, "LDA against r²SCAN+rVV10": {"on_each_member's_sign": {"agree": 3, "disagree": 0}, "on_each_pair's_order": {"agree": 1, "disagree": 2}, "mean_difference": -2.4, "mean_absolute_difference_as_percent_of_the_mean_size": 14.6, "mean_absolute_difference_in_changes_between_members_as_percent_of_their_mean_size": 151.3}}}, {"quantity": "the permittivity between fields of ±1 MV/cm along the most polarisable axis", "methods_and_checks": [{"for": ["n = 0"], "about": "DFT in VASP at 0 K, in small ordered cells, from structures that the learned potential PET-MAD proposed. Each functional has its own relaxations. Of the checks against measurements that bear on such cells, r²SCAN+rVV10 passed none and missed 1, as the members' records say."}, {"for": ["n = 1 in 16 formula units, Ti₁₄YSbO₃₂", "n = 1 in 8 formula units, Ti₆YSbO₁₆"], "about": "DFT in VASP at 0 K, in small ordered cells, from structures that the learned potential PET-MAD proposed. Each functional has its own relaxations. Of the checks against measurements that bear on such cells, r²SCAN+rVV10 passed none and missed 1, as the members' records say. A doped cell is one arrangement in one shape of cell, either of which can decide the sign of a change."}], "members": [{"member": "n = 0", "r²SCAN+rVV10": 57.3, "PBEsol": 62.6, "LDA": 53.1}, {"member": "n = 1 in 16 formula units, Ti₁₄YSbO₃₂", "note": "The field switches it in r²SCAN+rVV10 and PBEsol. Its own record lists a doubt.", "r²SCAN+rVV10": 77.0, "PBEsol": 82.2, "LDA": 69.4}, {"member": "n = 1 in 8 formula units, Ti₆YSbO₁₆", "note": "The field switches it in r²SCAN+rVV10 and PBEsol. Its own record lists a doubt.", "r²SCAN+rVV10": 84.4, "PBEsol": 92.6, "LDA": 65.2}], "agreement": {"margin": 2.1, "all methods": {"on_each_member's_sign": {"agree": 3, "disagree": 0}, "on_each_pair's_order": {"agree": 2, "disagree": 1}}, "PBEsol against r²SCAN+rVV10": {"on_each_member's_sign": {"agree": 3, "disagree": 0}, "on_each_pair's_order": {"agree": 3, "disagree": 0}, "mean_difference": 6.23, "mean_absolute_difference_as_percent_of_the_mean_size": 8.6, "mean_absolute_difference_in_changes_between_members_as_percent_of_their_mean_size": 11.1}, "LDA against r²SCAN+rVV10": {"on_each_member's_sign": {"agree": 3, "disagree": 0}, "on_each_pair's_order": {"agree": 2, "disagree": 1}, "mean_difference": -10.3, "mean_absolute_difference_as_percent_of_the_mean_size": 14.2, "mean_absolute_difference_in_changes_between_members_as_percent_of_their_mean_size": 55.4}}}, {"quantity": "the gap, in eV", "methods_and_checks": [{"for": ["n = 0"], "about": "DFT in VASP at 0 K, in small ordered cells, from structures that the learned potential PET-MAD proposed. Each functional has its own relaxations, but for the hybrids and any G₀W₀, which are on the r²SCAN+rVV10 structures. Of the checks against measurements that bear on such cells, HSE06 passed 1 and missed none, as the members' records say."}, {"for": ["n = 1 in 16 formula units, Ti₁₄YSbO₃₂", "n = 1 in 8 formula units, Ti₆YSbO₁₆"], "about": "DFT in VASP at 0 K, in small ordered cells, from structures that the learned potential PET-MAD proposed. Each functional has its own relaxations, but for the hybrids and any G₀W₀, which are on the r²SCAN+rVV10 structures. Of the checks against measurements that bear on such cells, HSE06 passed 1 and missed none, as the members' records say. A doped cell is one arrangement in one shape of cell, either of which can decide the sign of a change."}], "members": [{"member": "n = 0", "r²SCAN+rVV10": 2.55, "PBEsol": 2.14, "LDA": 2.11, "HSE06": 3.69, "dielectric-dependent hybrid": 3.5, "G₀W₀": 3.91}, {"member": "n = 1 in 16 formula units, Ti₁₄YSbO₃₂", "note": "Its own record lists a doubt.", "r²SCAN+rVV10": 2.58, "PBEsol": 2.19, "LDA": 2.15, "HSE06": 3.73, "dielectric-dependent hybrid": 3.66}, {"member": "n = 1 in 8 formula units, Ti₆YSbO₁₆", "note": "Its own record lists a doubt.", "r²SCAN+rVV10": 2.6, "PBEsol": 2.22, "LDA": 2.19, "HSE06": 3.81, "dielectric-dependent hybrid": 3.87}], "agreement": {"margin": 0.02, "all methods": {"on_each_member's_sign": {"agree": 3, "disagree": 0}, "on_each_pair's_order": {"agree": 2, "disagree": 0, "too_close_to_tell": 1}}, "PBEsol against r²SCAN+rVV10": {"on_each_member's_sign": {"agree": 3, "disagree": 0}, "on_each_pair's_order": {"agree": 2, "disagree": 0, "too_close_to_tell": 1}, "mean_difference": -0.393, "mean_absolute_difference_as_percent_of_the_mean_size": 15.3, "mean_absolute_difference_in_changes_between_members_as_percent_of_their_mean_size": 60.0}, "LDA against r²SCAN+rVV10": {"on_each_member's_sign": {"agree": 3, "disagree": 0}, "on_each_pair's_order": {"agree": 2, "disagree": 0, "too_close_to_tell": 1}, "mean_difference": -0.427, "mean_absolute_difference_as_percent_of_the_mean_size": 16.6, "mean_absolute_difference_in_changes_between_members_as_percent_of_their_mean_size": 60.0}, "HSE06 against r²SCAN+rVV10": {"on_each_member's_sign": {"agree": 3, "disagree": 0}, "on_each_pair's_order": {"agree": 2, "disagree": 0, "too_close_to_tell": 1}, "mean_difference": 1.17, "mean_absolute_difference_as_percent_of_the_mean_size": 45.3, "mean_absolute_difference_in_changes_between_members_as_percent_of_their_mean_size": 140.0}, "dielectric-dependent hybrid against r²SCAN+rVV10": {"on_each_member's_sign": {"agree": 3, "disagree": 0}, "on_each_pair's_order": {"agree": 2, "disagree": 0, "too_close_to_tell": 1}, "mean_difference": 1.1, "mean_absolute_difference_as_percent_of_the_mean_size": 42.7, "mean_absolute_difference_in_changes_between_members_as_percent_of_their_mean_size": 640.0}}}]}